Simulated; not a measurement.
{"formula": "VN", "space_group": "I4_1md", "property": "effective masses", "method": {"name": "r²SCAN without spin–orbit coupling or phonons, as the bare bands' conductivity masses, averaged over each edge's carriers at 300 K", "program": "The DFT code and BoltzTraP2 26.3.1", "known_error": "Our tests don't cover masses that fail their checks, or that are from a gap under 0.1 eV."}, "notes": ["Carrier masses, by BoltzTraP2 on the DFT code's bands in r²SCAN without spin–orbit coupling, whose gap is 0.10 eV. They are averaged over the carriers in all of a band edge's valleys at 300 K, with one relaxation time. Below, k is in the reciprocal axes of the conventional cell. The figures in these notes are only a guide, and aren't given as values."], "caution": "Some of these results are doubtful; see the notes after them.", "structure": {"cell": {"a": 2.672, "c": 9.495}, "sites": [["V", "4a", 0, 0, 0], ["N", "4a", 0, 0, 0.4177]], "relaxed_in": "r²SCAN", "starting_structure": "a guess, made by putting other elements into a known structure and scaling its cell"}, "values": {"electron_mass_mₑ": null, "hole_mass_mₑ": null}, "ground_state": {"method": "r²SCAN", "program": "dft", "energy_above_hull_meV_per_atom": 26, "magnetic_order": "none"}, "notes_on_the_results": {"notes": ["Electrons, whose edge lies at a point near k = (0.23, 0.23, 0): 0.73 mₑ in the ab plane and 0.76 along c, with a harmonic mean of 0.74. Their density-of-states mass, with all bands and valleys, is 2.47 mₑ. At the edge's own wavevector, the next band lies 1.06 eV higher. Among the states within 0.1 eV of the edge, that vertical distance falls to about 0.61 eV.", "Holes, whose edge lies at a point near k = (0.3, 0, 1): 0.16 mₑ in the ab plane and 0.44 along c, with a harmonic mean of 0.20. Their density-of-states mass, with all bands and valleys, is 0.53 mₑ. At the edge's own wavevector, the next band lies 1.92 eV lower. Among the states within 0.1 eV of the edge, that vertical distance falls to about 1.78 eV.", "With a gap under 0.1 eV the masses are unsure, since a slight error in the levels could close it, or change a light mass greatly.", "The remaining notes are on the crystal's structure and ground state.", "The crystal lies 26 meV per atom above another structure of this formula, one from the Materials Project in space group P-6m2.", "In r²SCAN, a gap as narrow as this crystal's is often half the real one, or less."]}, "run_times": {"this_property": ["r²SCAN single point with band energies, 6 runs (4 atoms, 800 k-points): from 6 s (bands at 161 k-points) to 9 s (bands at 320 k-points) on 4 vCPUs (AMD EPYC), summing to 45 s.", "BoltzTraP2, band interpolation and Boltzmann transport (4 atoms, 2 bands, 653 irreducible k-points): 12 s on 4 vCPUs (Intel Xeon).", "Together these used 3.8 vCPU-minutes."]}}